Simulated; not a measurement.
{"material": "amorphous SiO₂/largely crystalline HfO₂ with an oxide layer of 75% Pm and 25% Pb", "family": "dipole layers between amorphous silica and largely crystalline hafnia", "design": {"dopant": "Pm", "codopant": "Pb", "share": 25}, "added_cations_1e14_per_cm2": {"Pb": 1.81, "Pm": 5.44}, "method": "Learned potentials made this structure. NEP89 quenched the two films, and PET-MAD relaxed them, and then, with every mass set to 25 u, melted the middle of the stack at 5000 K, held it at 3200 K for 4.5 ps, cooled it to 1400 K in 9 ps and then to 100 K, and relaxed it. r²SCAN in our DFT code at 500 eV (PAW, Γ point, dipole correction) then relaxed it for up to 12 steps, towards 0.12 eV/Å. Atoms tagged 0 stayed where the potentials put them, and those tagged 2 moved as one body. The undoped stacks' and crystalline oxides' values were calculated beforehand in our DFT code, with the same PAW files. A threshold shift is the vacuum step of a blank, which is the same stack with a layer of HfO₂, less this stack's. The learned potential is poor for open 4f shells, so it melted La in place of Pm, and only the DFT relaxation tells the two apart. There Pm is trivalent, with its 4f electrons held in the core, so their levels are left out of the gap.", "check_against_measurements": "This method missed its check: for six elements, differences between mean shifts were 0.32 V off, where 0.25 was allowed and predicting no change gives 0.44. That supports a large change's direction, and not its size. The other quantities are unchecked. No measured shift was compared for Pb. No measured shift was compared for Pm.", "limits": "There is no silicon channel, gate metal or fixed charge, and the layer was put at the interface by hand. The potentials have no explicit long-range electrostatics. PET-MAD's energies favour large dipoles more than r²SCAN's do, so it probably exaggerates differences between layers. The slab's free faces can set its gap. The melt's height is fixed by an assumed volume for each oxide, which the added thickness mostly repeats.", "note": "This is one small glass. Its step scatters from glass to glass by 0.6 to 1.2 V, depending on the layer, so only the mean of many is a prediction. A state's shares are as our DFT code divides it among the atoms, and another division would give other shares.", "caution": "Some of these results are doubtful; see the notes after them.", "zero_of_the_shifts": "The blank only adds HfO₂ to HfO₂, which should shift nothing, yet its vacuum step lies 0.26 ± 0.05 V from that of the stack with no layer, for an unknown cause. So the zero of these shifts is unsure by about that much, and those from the blank were mostly more negative than the measured ones.", "threshold_shift_of_all_cells_V": {"mean": -0.621, "standard_error": 0.069, "cells": 128, "mean_from_the_stack_with_no_layer": -0.356}, "r2SCAN": {"vacuum_step_hafnia_less_silica_eV": -0.893, "slab_gap_eV": 3.897, "highest_filled_state_shares": {"O": 0.92, "Si": 0.0, "Hf": 0.06, "Pm": 0.01, "Pb": 0.0}, "lowest_empty_state_shares": {"O": 0.39, "Si": 0.02, "Hf": 0.03, "Pm": 0.02, "Pb": 0.54}, "threshold_shift_V": -0.083, "largest_force_left_eV_per_angstrom": 0.117, "dopants": {"Pb": {"effective_coordination_number": 4.36, "oxygen_bond_angstrom": 2.48, "share_of_its_oxygens_on_Si": 0.36, "share_of_its_oxygens_on_Hf": 0.73}, "Pm": {"effective_coordination_number": 5.67, "oxygen_bond_angstrom": 2.357, "share_of_its_oxygens_on_Si": 0.47, "share_of_its_oxygens_on_Hf": 0.57}}, "Si_O_Si_bridges": 41, "oxygens_on_one_Si": 14, "O_O_bonds": 0}, "structure_from_the_learned_potentials": {"cell_angstrom": [10.5, 10.5, 30.0], "elements": "O O O O O O Si O Si Si Si O O O O O Si Si Si O O O O O O Si Si Si O O O Si O O O O Si O O O O Si O O O O Si Si O O Si Si O O Si O O O O O Si Si Si Si O O O Si O O O Si O O Hf O O Hf O Hf O O O Hf O Hf O O O O Hf O Hf Hf Hf Hf O O O O O O Hf O O O Hf O Hf O O O O Hf O O Hf Hf O O O Hf O O Hf O Hf O O O Hf Hf O O O Hf Hf O O O O Hf O O Pm O O Pb Pm O O Pm O O O O Pm Pm Pb O Pm O O", "tags": "1011100110110100010100100110001000010111100100001000111100111110010101012111221222212211122121112112112221111211222212122112211221112212211122211111111111111111111", "positions_angstrom": [[8.009, 2.756, 9.867], [5.072, 6.774, 6.7], [5.53, 6.187, 10.147], [7.521, 4.618, 11.593], [10.459, 9.314, 12.833], [7.881, 7.636, 6.363], [1.552, 8.604, 6.705], [5.674, 8.576, 10.971], [4.53, 4.988, 9.817], [4.148, 9.952, 6.538], [7.71, 0.714, 11.827], [1.583, 5.868, 12.503], [2.979, 3.093, 6.607], [3.251, 7.512, 11.387], [3.766, 5.393, 8.43], [9.77, 1.144, 8.795], [4.413, 2.364, 6.839], [4.602, 8.093, 12.111], [8.202, 1.289, 9.198], [3.266, 4.882, 10.848], [1.189, 4.68, 8.189], [5.832, 3.13, 6.531], [1.394, 1.082, 12.386], [2.469, 7.542, 7.57], [9.342, 5.638, 5.642], [9.769, 5.458, 14.407], [0.217, 0.11, 11.866], [9.357, 4.074, 6.088], [6.7, 7.83, 8.554], [0.802, 9.751, 7.569], [1.336, 6.552, 9.915], [0.252, 5.694, 9.05], [4.373, 0.968, 5.99], [9.897, 6.681, 8.05], [2.63, 5.498, 6.107], [7.92, 7.098, 10.812], [3.447, 0.871, 8.992], [6.717, 2.084, 11.912], [0.51, 10.082, 10.317], [5.469, 3.691, 10.148], [9.221, 6.095, 12.879], [7.42, 2.819, 6.811], [1.883, 1.278, 8.809], [5.118, 4.788, 14.456], [0.444, 3.66, 6.001], [4.423, 2.023, 8.427], [1.805, 4.212, 6.732], [0.62, 0.262, 8.808], [7.03, 10.274, 12.908], [3.784, 10.035, 8.13], [9.432, 7.019, 6.51], [6.34, 7.835, 6.977], [3.987, 9.225, 13.07], [9.747, 5.187, 10.272], [6.497, 7.468, 10.103], [10.356, 3.998, 14.073], [8.34, 2.939, 5.402], [7.462, 1.465, 7.744], [3.505, 6.827, 14.838], [3.813, 0.728, 10.548], [4.316, 3.464, 14.982], [8.661, 5.75, 11.389], [5.021, 6.4, 14.479], [3.541, 6.37, 7.155], [8.438, 3.956, 7.487], [7.587, 0.215, 10.238], [2.795, 9.296, 5.833], [6.895, 3.346, 10.857], [5.598, 9.187, 6.413], [9.302, 1.008, 11.976], [0.24, 7.899, 5.966], [2.32, 6.212, 11.14], [7.799, 3.136, 22.579], [1.218, 10.261, 18.651], [2.476, 6.845, 20.438], [2.881, 1.165, 16.444], [7.798, 10.138, 22.58], [3.96, 1.383, 23.076], [3.392, 4.841, 20.786], [1.295, 6.632, 24.172], [7.842, 1.385, 24.537], [10.327, 6.634, 22.778], [10.326, 3.134, 22.78], [7.688, 3.276, 20.459], [2.59, 4.882, 24.548], [1.295, 3.132, 24.172], [6.11, 7.018, 15.477], [3.659, 10.191, 19.055], [0.66, 4.548, 17.068], [7.842, 4.884, 24.535], [6.549, 3.131, 24.166], [6.338, 10.244, 19.103], [9.212, 4.883, 23.064], [10.153, 4.765, 18.808], [1.844, 2.808, 17.218], [7.754, 9.965, 20.455], [0.149, 1.382, 24.592], [3.376, 2.788, 18.611], [8.975, 8.303, 20.782], [5.403, 1.381, 24.598], [8.544, 5.552, 15.46], [6.43, 7.064, 18.489], [1.295, 10.131, 24.172], [0.148, 4.884, 24.594], [2.549, 6.636, 22.59], [8.921, 3.097, 18.869], [7.62, 6.806, 16.761], [8.813, 6.307, 18.499], [2.565, 2.884, 20.508], [10.325, 10.132, 22.781], [1.105, 1.301, 20.708], [3.706, 1.353, 21.03], [5.073, 10.132, 22.785], [6.549, 6.631, 24.165], [2.59, 1.386, 24.549], [5.402, 8.381, 24.597], [5.067, 8.578, 19.111], [9.212, 1.383, 23.064], [1.046, 6.207, 19.132], [2.547, 3.137, 22.589], [7.8, 6.636, 22.579], [7.631, 6.691, 20.332], [6.159, 2.714, 19.373], [2.59, 8.385, 24.546], [3.962, 8.382, 23.075], [1.245, 8.422, 20.505], [2.745, 9.886, 17.219], [5.402, 4.882, 24.597], [7.841, 8.384, 24.534], [3.566, 7.078, 18.741], [2.307, 10.146, 20.514], [10.222, 1.397, 19.142], [0.148, 8.381, 24.594], [5.073, 3.132, 22.785], [9.097, 4.93, 20.828], [6.549, 10.131, 24.166], [9.213, 8.382, 23.064], [3.045, 3.981, 15.912], [8.669, 1.403, 20.903], [0.404, 6.52, 14.898], [5.074, 6.631, 22.783], [3.96, 4.882, 23.076], [2.547, 10.138, 22.59], [3.797, 8.42, 20.937], [4.503, 0.902, 12.614], [9.042, 10.274, 18.926], [0.241, 1.714, 17.267], [5.016, 4.743, 18.922], [1.494, 3.392, 12.777], [5.329, 2.468, 15.704], [6.452, 8.299, 20.697], [2.279, 6.202, 16.772], [3.591, 2.802, 13.646], [1.588, 8.464, 16.42], [0.995, 3.294, 19.286], [6.511, 5.034, 20.551], [5.259, 1.326, 17.75], [1.716, 8.027, 13.823], [8.342, 8.537, 13.906], [8.654, 8.361, 16.419], [10.283, 8.428, 18.438], [4.613, 9.212, 17.098], [5.374, 6.952, 12.969]]}, "structure_after_r2SCAN": {"cell_angstrom": [10.5, 10.5, 30.0], "elements": "O O O O O O Si O Si Si Si O O O O O Si Si Si O O O O O O Si Si Si O O O Si O O O O Si O O O O Si O O O O Si Si O O Si Si O O Si O O O O O Si Si Si Si O O O Si O O O Si O O Hf O O Hf O Hf O O O Hf O Hf O O O O Hf O Hf Hf Hf Hf O O O O O O Hf O O O Hf O Hf O O O O Hf O O Hf Hf O O O Hf O O Hf O Hf O O O Hf Hf O O O Hf Hf O O O O Hf O O Pm O O Pb Pm O O Pm O O O O Pm Pm Pb O Pm O O", "tags": "1011100110110100010100100110001000010111100100001000111100111110010101012111221222212211122121112112112221111211222212122112211221112212211122211111111111111111111", "positions_angstrom": [[8.027, 2.75, 9.872], [5.072, 6.774, 6.7], [5.546, 6.17, 10.099], [7.514, 4.607, 11.582], [10.748, 9.395, 12.866], [7.881, 7.636, 6.363], [1.552, 8.604, 6.705], [5.64, 8.569, 10.936], [4.552, 4.969, 9.801], [4.148, 9.952, 6.538], [7.683, 0.668, 11.802], [1.61, 5.827, 12.45], [2.979, 3.093, 6.607], [3.177, 7.547, 11.272], [3.766, 5.393, 8.43], [9.77, 1.144, 8.795], [4.413, 2.364, 6.839], [4.533, 8.06, 12.027], [8.202, 1.289, 9.198], [3.282, 4.869, 10.826], [1.189, 4.68, 8.189], [5.832, 3.13, 6.531], [1.34, 1.328, 12.251], [2.469, 7.542, 7.57], [9.342, 5.638, 5.642], [9.783, 5.326, 14.254], [0.288, 0.18, 11.86], [9.357, 4.074, 6.088], [6.7, 7.83, 8.554], [0.802, 9.751, 7.569], [1.328, 6.555, 9.883], [0.252, 5.694, 9.05], [4.373, 0.968, 5.99], [9.897, 6.681, 8.05], [2.63, 5.498, 6.107], [7.913, 7.098, 10.792], [3.447, 0.871, 8.992], [6.709, 2.054, 11.885], [0.533, 10.098, 10.317], [5.494, 3.676, 10.102], [9.226, 6.115, 12.821], [7.42, 2.819, 6.811], [1.883, 1.278, 8.809], [5.214, 4.786, 14.532], [0.444, 3.66, 6.001], [4.423, 2.023, 8.427], [1.805, 4.212, 6.732], [0.62, 0.262, 8.808], [6.905, 10.255, 12.846], [3.784, 10.035, 8.13], [9.432, 7.019, 6.51], [6.34, 7.835, 6.977], [3.939, 9.16, 13.033], [9.726, 5.184, 10.232], [6.488, 7.461, 10.097], [10.332, 3.89, 13.83], [8.34, 2.939, 5.402], [7.462, 1.465, 7.744], [3.531, 6.765, 14.779], [3.841, 0.683, 10.527], [4.386, 3.402, 14.78], [8.65, 5.739, 11.351], [5.033, 6.387, 14.341], [3.541, 6.37, 7.155], [8.438, 3.956, 7.487], [7.571, 0.2, 10.206], [2.795, 9.296, 5.833], [6.896, 3.328, 10.852], [5.598, 9.187, 6.413], [9.263, 0.857, 12.016], [0.24, 7.899, 5.966], [2.324, 6.191, 11.081], [7.721, 2.96, 22.164], [1.146, 10.086, 18.259], [2.428, 6.667, 20.012], [2.785, 0.982, 16.032], [7.72, 9.961, 22.165], [3.882, 1.207, 22.662], [3.314, 4.673, 20.356], [1.217, 6.456, 23.757], [7.764, 1.209, 24.122], [10.249, 6.458, 22.363], [10.248, 2.957, 22.365], [7.604, 3.1, 20.048], [2.511, 4.706, 24.133], [1.217, 2.956, 23.757], [6.239, 7.142, 15.091], [3.588, 10.041, 18.667], [0.578, 4.349, 16.686], [7.764, 4.708, 24.12], [6.471, 2.955, 23.751], [6.267, 10.088, 18.713], [9.134, 4.707, 22.649], [10.059, 4.59, 18.394], [1.747, 2.628, 16.805], [7.684, 9.797, 20.046], [0.071, 1.206, 24.177], [3.273, 2.612, 18.197], [8.918, 8.13, 20.382], [5.324, 1.205, 24.183], [8.549, 5.365, 15.31], [6.34, 6.872, 18.096], [1.217, 9.955, 23.757], [0.07, 4.707, 24.179], [2.47, 6.46, 22.176], [8.828, 2.936, 18.453], [7.622, 6.704, 16.461], [8.782, 6.216, 18.188], [2.471, 2.718, 20.105], [10.247, 9.956, 22.366], [1.021, 1.129, 20.305], [3.623, 1.187, 20.608], [4.995, 9.956, 22.37], [6.471, 6.455, 23.75], [2.512, 1.209, 24.134], [5.324, 8.205, 24.182], [5.006, 8.422, 18.696], [9.134, 1.206, 22.65], [0.982, 6.052, 18.696], [2.469, 2.961, 22.174], [7.722, 6.46, 22.164], [7.558, 6.52, 19.959], [6.057, 2.538, 18.989], [2.512, 8.208, 24.131], [3.883, 8.206, 22.66], [1.184, 8.238, 20.118], [2.669, 9.717, 16.839], [5.324, 4.706, 24.182], [7.763, 8.208, 24.119], [3.48, 6.935, 18.294], [2.226, 9.981, 20.114], [10.129, 1.22, 18.743], [0.07, 8.205, 24.179], [4.995, 2.956, 22.37], [9.017, 4.742, 20.429], [6.471, 9.955, 23.752], [9.135, 8.206, 22.649], [2.868, 3.821, 15.383], [8.593, 1.236, 20.486], [0.426, 6.362, 14.78], [4.996, 6.455, 22.368], [3.882, 4.706, 22.661], [2.469, 9.962, 22.175], [3.733, 8.237, 20.514], [4.629, 0.764, 12.528], [8.994, 10.075, 18.55], [0.15, 1.552, 16.874], [4.964, 4.55, 18.461], [1.736, 3.442, 12.892], [5.269, 2.418, 15.651], [6.384, 8.132, 20.288], [2.134, 6.026, 16.47], [3.942, 2.765, 13.336], [1.528, 8.26, 16.115], [0.892, 3.143, 18.916], [6.433, 4.86, 20.118], [5.068, 1.134, 17.504], [1.738, 7.878, 13.707], [8.456, 8.611, 13.86], [8.717, 8.241, 16.183], [10.258, 8.241, 18.198], [4.58, 9.158, 16.716], [5.208, 6.792, 12.768]]}, "notes_on_the_results": {"known_limit": "Where our DFT code holds a lanthanide's 4f shell in the core, it uses pslibrary's PAW files with an added f projector. That projector was set by agreement with VASP, so a repeat in VASP isn't wholly independent. "}, "run_times": ["melt and quench of 2 cells with the learned potential PET-MAD, 64 runs (163 atoms): 2,333 to 4,987 s each on 4 vCPUs (AMD EPYC, Intel Xeon).", "r²SCAN relaxation in our DFT code, 128 runs (163 atoms): 156 to 1,598 s each on 16 vCPUs (AMD EPYC, Intel Xeon).", "HSE06 single point in our DFT code, 4 runs (163 atoms): 1,265 to 1,348 s each on 16 vCPUs (AMD EPYC, Intel Xeon)."]}